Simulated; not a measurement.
{"formula": "Ca5RhAg4", "space_group": "P4/mmm", "property": "plasma frequency and Fermi velocity", "method": {"name": "r²SCAN", "program": "The DFT code and BoltzTraP2 26.3.1", "known_error": "In our tests on 28 metals, its plasma frequencies missed the measured ones by 13% in the median and were mostly too high, most of all in the magnets Fe and FeSn, at 1.7 and 2.6 times the measured."}, "notes": ["BoltzTraP2 interpolated the bands from 3861 irreducible k-points. The sums over the Fermi surface are at 300 K, without spin–orbit coupling. The plasma frequency is Drude's, unscreened. All electrons are taken to have one mean free path λ, which isn't calculated. Correlations that make electrons heavier are left out."], "values": {"plasma_frequency_eV": 4.92, "rms_fermi_velocity_1e5_m_per_s": 5.9, "resistivity_times_mean_free_path_1e-16_ohm_m2": 14.2, "lowest_plasma_frequency_eV": 4.69, "highest_plasma_frequency_eV": 5.35, "resistivity_times_mean_free_path_along_best_axis_1e-16_ohm_m2": 12.6, "resistivity_times_mean_free_path_along_worst_axis_1e-16_ohm_m2": 15.2}, "structure": {"cell": {"a": 3.581, "c": 18.561}, "sites": [["Ca", "1a", 0, 0, 0], ["Ca", "2g", 0, 0, 0.2047], ["Ca", "2g", 0, 0, 0.4133], ["Rh", "1d", 0.5, 0.5, 0.5], ["Ag", "2h", 0.5, 0.5, 0.1024], ["Ag", "2h", 0.5, 0.5, 0.3088]], "relaxed_in": "r²SCAN", "starting_structure": "a calculated one from the Alexandria database"}, "ground_state": {"method": "r²SCAN", "program": "dft", "energy_above_hull_meV_per_atom": 37, "magnetic_order": "none"}, "notes_on_the_results": {"notes": ["The plasma frequency is 4.69 eV in the ab plane and 5.35 along c, with a root mean square of 4.92. On their own k-mesh, these sums have 0.63 states per eV and atom at the Fermi level.", "The resistivity times λ is 15.2 × 10⁻¹⁶ Ω m² in the ab plane and 12.6 along c, with a harmonic mean of 14.2."]}, "run_times": {"this_property": ["r²SCAN single point with band energies (10 atoms, 256 k-points, bands at 45 k-points): 22 s on 4 vCPUs (AMD EPYC).", "r²SCAN single point with band energies, 14 runs (10 atoms, 256 k-points): from 10 s (bands at 108 k-points) to 35 s (bands at 965 k-points) on 16 vCPUs (AMD EPYC), summing to 5.1 min.", "BoltzTraP2, band interpolation and Boltzmann transport, 5 runs (10 atoms): from 11 s (10 bands, 45 irreducible k-points) to 29 s (11 bands, 1,444 irreducible k-points) on 4 vCPUs (Intel Xeon), summing to 87 s.", "BoltzTraP2, band interpolation and Boltzmann transport (10 atoms, 11 bands, 3,861 irreducible k-points): 75 s on 32 vCPUs (Intel Xeon).", "Together these used 2.1 vCPU-hours."]}}